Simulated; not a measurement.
{"formula": "Ca2MnGeO6", "space_group": "P2_1/c", "property": "relaxed structure and formation energy", "method": {"name": "r²SCAN+U (U = 1.7 eV on Mn)", "program": "dft", "known_error": "On oxides and halides with a U in our tests, it missed measured formation enthalpies by 0.03 eV per atom and volumes by 1% on average. Its competing phases and elements may have used any of our builds. Put on one zero, their energies agreed within 0.13 meV per atom in nine of ten, but about one magnetic run in fifty ended in another state."}, "notes": ["A learned potential took the relaxation's first steps, and DFT finished it. No distortion of lower symmetry was looked for, except any that an order of spins or orbitals brings, so the crystal may be unstable against one.", "The hull is built from a list of measured and predicted phases of these elements, in the same method. Most of those were relaxed by a learned potential and then loosely by DFT, which in a few left the potential's cell as it was.", "The energies of the metals with a U, and of O₂, F₂ and Cl₂, each have a shift that is fitted to measured formation enthalpies.", "A label such as O1 counts that element's sites, in the structure's order.", "The formation energy is relative to fcc Ca, Mn's fitted energy, diamond Ge and O₂'s fitted energy.", "Our list of phases has no other structure of this formula, so none was compared.", "In our tests on oxides, the gap in r²SCAN with a U missed measured ones by 0.5 eV on average, and was about as often too wide as too narrow.", "r²SCAN+U can choose the wrong magnetic order, or give one to a crystal that really has none."], "structure": {"cell": {"a": 5.261, "b": 5.289, "c": 9.114, "beta": 125.23}, "sites": [["Ca", "4e", 0.2428, 0.0369, 0.75], ["Mn", "2a", 0, 0, 0], ["Ge", "2d", 0.5, 0, 0.5], ["O", "4e", 0.1775, 0.2125, 0.4638], ["O", "4e", 0.2518, 0.7146, 0.4635], ["O", "4e", 0.3209, 0.0124, 0.251]], "relaxed_in": "r²SCAN+U (U = 1.7 eV on Mn)", "before_relaxation": {"source": "a calculated one from the Alexandria database", "space_group": "P2_1/c", "cell": {"a": 5.335, "b": 5.386, "c": 9.245, "beta": 125.21}, "sites": [["Ca", "4e", 0.2413, 0.0417, 0.7501], ["Mn", "2a", 0, 0, 0], ["Ge", "2d", 0.5, 0, 0.5], ["O", "4e", 0.1716, 0.2094, 0.4603], ["O", "4e", 0.2521, 0.7128, 0.46], ["O", "4e", 0.328, 0.0166, 0.2517]]}}, "values": {"formation_energy_eV_per_atom": -2.552, "energy_above_hull_meV_per_atom": 50, "band_gap_eV": 1.65, "gap_is_direct": false, "least_direct_gap_eV": 1.66, "density_g_per_cm3": 4.87, "volume_Å3_per_atom": 10.36, "magnetic_order": "ferromagnetic", "kind_of_order_is_decided_in_this_method": true, "net_moment_μB_per_formula_unit": 3.0, "dimensions_of_bonding": 3, "is_polar": false, "nearest_neighbours_Å": {"Ge–O": 1.89, "Mn–O": 1.91, "Ca–O": 2.32}, "neighbours": {"Ca": "10 O (8 at 2.32 to 2.60 and 2 at 2.93 to 2.97 Å) [2 more O at 3.14 Å]", "Mn": "6 O at 1.91 Å [MnO₆ octahedron]", "Ge": "6 O (2 at 1.89 and 4 at 1.90 Å) [GeO₆ octahedron]", "O1": "1 Ge at 1.90 Å, 1 Mn at 1.91 Å (Ge–O–Mn 157°) and 3 Ca (1 at 2.34, 1 at 2.54 and 1 at 2.60 Å)", "O2": "1 Ge at 1.90 Å, 1 Mn at 1.91 Å (Ge–O–Mn 157°) and 3 Ca (1 at 2.33, 1 at 2.54 and 1 at 2.60 Å)", "O3": "1 Ge at 1.89 Å, 1 Mn at 1.91 Å (Ge–O–Mn 157°) and 4 Ca (2 at 2.32 to 2.42 and 2 at 2.93 to 2.97 Å)"}, "shortest_distances_of_other_pairs_Å": {"Ca–Ge": 3.08, "Ca–Mn": 3.08, "Ca–Ca": 3.68, "Mn–Ge": 3.72}, "lowest_mixture_of_other_formulas": [{"formula": "Ca2Mn3O8", "space_group": "C2/m", "share_of_atoms": 0.433, "formation_energy_eV_per_atom": -2.432, "structure_is_from": "the Materials Project"}, {"formula": "CaGeO3", "space_group": "I4_1/a", "share_of_atoms": 0.333, "formation_energy_eV_per_atom": -2.624, "structure_is_from": "the Materials Project"}, {"formula": "Ca2GeO4", "space_group": "Pnma", "share_of_atoms": 0.233, "formation_energy_eV_per_atom": -2.888, "structure_is_from": "the Materials Project"}], "energy_above_that_mixture_meV_per_atom": 50}, "notes_on_the_results": {"notes": ["Through its 10 O, Ca shares faces with 2 Ca, 2 Mn and 2 Ge, edges with 4 Ca, 2 Mn and 2 Ge, and corners with 8 Ca. Through its 6 O, Mn shares faces with 4 Ca, edges with 4 Ca, and corners with 6 Ge. Through its 6 O, Ge shares faces with 4 Ca, edges with 4 Ca, and corners with 6 Mn.", "Occupations of the d shells' natural orbitals, out of 1 for each spin, with U = 1.7 eV on Mn: Mn, majority 0.99 × 3, 0.48 × 2 and minority 0.31 × 2, 0.15, 0.14 × 2.", "The band gap is indirect, from the zone-boundary point k = (0.5, 0.5, −0.5) to Γ. Both edges of the gap belong to the majority spin. The least direct gap within one spin lies at the zone-boundary point k = (0.5, 0.5, −0.5). Here k is in the reciprocal axes of the conventional cell."]}, "run_times": {"relaxation_and_ground_state": ["The learned potential PET-OMat, first guess at the structure, which DFT may not use (20 atoms): 8 s on 4 vCPUs (AMD EPYC).", "r²SCAN+U single point, 6 runs (20 atoms): from 15 s (48 k-points, spin-polarised, light settings) to 28 s (48 k-points, spin-polarised) on 4 vCPUs (AMD EPYC), summing to 2.2 min.", "r²SCAN+U single point, 16 runs (spin-polarised): from 8 s (20 atoms, 72 k-points, light settings) to 98 s (80 atoms, 48 k-points) on 16 vCPUs (AMD EPYC), summing to 7.0 min.", "r²SCAN+U relaxation (20 atoms, 48 k-points, spin-polarised, 5 steps): 19 s on 16 vCPUs (AMD EPYC).", "r²SCAN+U single point with band energies, 2 runs (20 atoms, 192 k-points, spin-polarised): 22 s (bands at 20 k-points) and 28 s (bands at 103 k-points) on 16 vCPUs (AMD EPYC).", "Together these used 2.3 vCPU-hours."]}}